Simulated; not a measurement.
{"formula": "Pd8Al2Sb", "space_group": "C2/m", "property": "optical response and colour of a metal", "method": {"name": "r²SCAN", "program": "dft", "known_error": "In our tests on 21 metals, its reflectance near 633 nm missed the measured one by 4 percentage points in the median, but by 19 to 28 in copper, TiN and AuAl₂, and in an earlier test by 38 in VN."}, "notes": ["The spectrum is that of independent particles, without local fields or spin–orbit coupling. The free electrons' damping isn't calculated, but taken as 0.1 eV. The transitions between bands are smeared by 0.1 eV, and their lifetimes, which would smooth peaks and dips, are left out.", "A reflectance is a flat surface's at normal incidence, and the colour is that of its mirror reflection in daylight. They and ε are means over polarisations. The film is free-standing and has that mean ε, and the sunlight is AM1.5G. The sphere is far smaller than the wavelength, and a value for a range is a mean over photon energy.", "The lowest plasmon is taken as the first energy at which ε₁ rises through zero with an ε₂ under 2, or under 5 if that zero is sharp."], "values": {"unscreened_plasma_energy_of_free_electrons_eV": 5.1, "least_unscreened_plasma_energy_over_polarisations_eV": 4.56, "polarisation_of_plasmon_and_onset": "in the direction in which the crystal conducts best", "lowest_plasmon_eV": null, "interband_onset_eV": null, "reflectance_percent": {"450 nm": 50, "550 nm": 56, "633 nm": 59, "650 nm": 59}, "permittivity_at_633_nm": {"ε1": -6.0, "ε2": 15}, "interband_ε2": {"0.5 eV": 82, "0.75 eV": 41, "1 eV": 25, "1.25 eV": 23, "1.5 eV": 19, "2 eV": 15, "3 eV": 9.4, "5 eV": 5.9}, "plasmonic_quality_−ε1/ε2_at_633_nm": 0.39, "colour_CIELAB": {"L*": 80, "a*": 0, "b*": 6, "C*": 6}, "sunlight_absorbed_by_an_opaque_piece_percent": 36, "daylight_through_a_10_nm_film_percent": 30, "width_of_hyperbolic_range_eV": 0.0, "absorption_of_a_small_sphere_in_water_um2_per_um3": {"400 to 700 nm": 22, "700 to 1350 nm": 5.6}, "mean_interband_ε2_from_800_to_2500_nm": 34}, "structure": {"cell": {"a": 14.101, "b": 4.077, "c": 6.2, "beta": 108.82}, "sites": [["Pd", "4i", 0.1006, 0, 0.4699], ["Pd", "4i", 0.1753, 0, 0.9394], ["Pd", "4i", 0.323, 0, 0.7406], ["Pd", "4i", 0.4658, 0, 0.2545], ["Al", "4i", 0.299, 0, 0.3272], ["Sb", "2a", 0, 0, 0]], "relaxed_in": "r²SCAN", "starting_structure": "a calculated one from the Alexandria database"}, "ground_state": {"method": "r²SCAN", "program": "dft", "energy_above_hull_meV_per_atom": 27, "magnetic_order": "none"}, "notes_on_the_results": {"notes": ["The free electrons' plasma energy is 5.10 eV (5.6 at 8° from c, 5.1 along b and 4.6 nearly perpendicular to the bc plane). The plasmon is given for light polarised in the direction in which the crystal conducts best. That polarisation's ε₁ first rises through zero at 4.99 eV, but with an ε₂ of 5.7 that is too damped to count as a plasmon. That polarisation has no plasmon up to 24 eV.", "For light polarised in the direction in which the crystal conducts best, the ε₂ of the transitions between bands is already over 1 at 0.3 eV, the lowest energy that is looked at, so no onset is given.", "At 633 nm, depending on the polarisation, the reflectance runs from 56 to 65%, a contrast of 9 points.", "The absorption of a small sphere of it in water has no strong, clear peak between 0.5 and 5 eV, but rises to 66 μm² per μm³ by 5 eV. The sphere's plasmon needs ε₁ near −3.5 and a small ε₂.", "From 4.43 eV to 6.40 eV, ε₁ is negative for one polarisation and positive for another. But to count as hyperbolic it has to be larger in size than ε₂ in both, and no such range is 0.05 eV wide. Within that stretch it comes nearest at 5.12 eV, where ε is −0.64 + 6.2i at 49° from c and 0.50 + 5.9i along b."]}, "run_times": {"this_property": ["r²SCAN single point with independent-particle optics (11 atoms, 384 k-points, 177 bands, k·p interpolation between the k-points): 68 s on 16 vCPUs (AMD EPYC)."]}}